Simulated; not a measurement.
{"formula": "Ni12AlGe3", "space_group": "P4/mmm", "property": "electric field gradients and quadrupole couplings", "method": {"name": "r²SCAN", "program": "our DFT code", "known_error": "In our tests on 74 crystals, none a known magnet or with a U, 83 quadrupole couplings lay typically 10% from the measured ones, but small ones can be far off, and in four salts with nearly degenerate d orbitals Fe's Mössbauer splittings were mostly 1.6 to 3 times too large."}, "notes": ["The gradients are for atoms at rest. Vzz is the tensor's principal value of largest size. A coupling is the size of eQVzz/h, for the isotope's tabulated quadrupole moment Q (Stone, IAEA, INDC(NDS)-0833, 2021). A site's number counts its element's sites in the structure's order.", "The gradients are those of the magnetic state, whose order, uneven filling of the orbitals or slight distortion can give a site a gradient or an asymmetry that the structure's symmetry forbids. Where it makes a site's atoms differ, the largest is given. An NQR line leaves out the hyperfine field of that order, which would split it."], "caution": "Some of these results are doubtful; see the notes after them.", "values": {"sites": {"Ni1": {"Vzz_1e21_V_per_m2": -1.38, "asymmetry": 0.0, "isotope": "61Ni", "quadrupole_coupling_size_MHz": 5.41, "highest_NQR_line_MHz": 2.71}, "Ni2": {"Vzz_1e21_V_per_m2": -4.93, "asymmetry": 0.0, "isotope": "61Ni", "quadrupole_coupling_size_MHz": 19.3, "highest_NQR_line_MHz": 9.65}, "Ni3": {"Vzz_1e21_V_per_m2": -4.61, "asymmetry": 0.0, "isotope": "61Ni", "quadrupole_coupling_size_MHz": 18.1, "highest_NQR_line_MHz": 9.03}, "Ni4": {"Vzz_1e21_V_per_m2": -3.0, "asymmetry": 0.02, "isotope": "61Ni", "quadrupole_coupling_size_MHz": 11.8, "highest_NQR_line_MHz": 5.88}, "Ni5": {"Vzz_1e21_V_per_m2": -4.74, "asymmetry": 0.05, "isotope": "61Ni", "quadrupole_coupling_size_MHz": 18.6, "highest_NQR_line_MHz": 9.3}, "Al": {"Vzz_1e21_V_per_m2": -0.06, "asymmetry": 0.0, "Vzz_axis": "along c", "isotope": "27Al", "quadrupole_coupling_size_MHz": 0.203, "highest_NQR_line_MHz": 0.061}, "Ge1": {"Vzz_1e21_V_per_m2": 0.13, "asymmetry": 0.0, "isotope": "73Ge", "quadrupole_coupling_size_MHz": 0.604, "highest_NQR_line_MHz": 0.101}, "Ge2": {"Vzz_1e21_V_per_m2": 0.31, "asymmetry": 0.0, "isotope": "73Ge", "quadrupole_coupling_size_MHz": 1.48, "highest_NQR_line_MHz": 0.247}}}, "structure": {"cell": {"a": 3.53, "c": 14.137}, "sites": [["Ni", "1a", 0, 0, 0], ["Ni", "1b", 0, 0, 0.5], ["Ni", "2g", 0, 0, 0.2506], ["Ni", "4i", 0, 0.5, 0.1248], ["Ni", "4i", 0, 0.5, 0.3749], ["Al", "1c", 0.5, 0.5, 0], ["Ge", "1d", 0.5, 0.5, 0.5], ["Ge", "2h", 0.5, 0.5, 0.2487]], "relaxed_in": "r²SCAN", "starting_structure": "a calculated one from the Alexandria database"}, "ground_state": {"method": "r²SCAN", "program": "our DFT code", "energy_above_hull_meV_per_atom": 0, "magnetic_order": "ferromagnetic", "kind_of_order_is_decided_in_this_method": false}, "notes_on_the_results": {"notes": ["By Löwdin's projections, Al's p orbital along the axis of Vzz holds 0.84 electrons, and the two across it 0.84 each on average. These counts move charge from anions to cations, so they compare only between sites with like neighbours, and to about 0.03 electron. In our tests an imbalance of under 0.2 electron followed the gradient poorly.", "The gradient at Ni1, Ni2, Ni3, Ni4 and Ni5 is less sure than the known error says. In our repeats of gradients over 0.3 × 10²¹ V/m² that passed our other checks, our DFT code's and VASP's sizes differed by over a quarter at 17 of 48 sites of Ni and 12 of 44 of Ir, against 4% of all others.", "At Ni1, Ni2, Ni3, Ni4, Ni5, Ge1 and Ge2, a coarser mesh of k-points may change the gradient by up to a quarter, or by 0.04 × 10²¹ V/m² where it is small.", "The remaining notes are on the crystal's structure and ground state.", "The magnetic order is undecided, since the lowest states are too close to rank with confidence. DFT often gives a metal weak moments that the real one lacks, so this one's may not be real."]}, "run_times": {"this_property": ["Our DFT code, r²SCAN single point with electric field gradients, 2 runs (16 atoms, spin-polarised): 44 s (484 k-points) and 48 s (1,014 k-points) on 16 vCPUs (AMD EPYC).", "Our DFT code, r²SCAN single point (16 atoms, 1,352 k-points, spin-polarised): 96 s on 16 vCPUs (AMD EPYC).", "Together these used 50 vCPU-minutes."]}}